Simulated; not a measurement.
{"formula": "(N2H6)Cl2", "space_group": "Pa-3", "property": "refractive index and optical absorption", "method": {"name": "r²SCAN+rVV10 by independent particles, moved to HSE06's gap, without excitons, local fields, phonons or spin–orbit coupling", "program": "dft", "known_error": "In our tests on three crystals of molecules or rare-gas atoms the refractive index was 6 to 9% too high, partly because their relaxed cells are denser than the measured ones."}, "notes": ["The onsets rest on HSE06's gap, which is too narrow in such crystals, and leave out excitons, which lower a real edge and so take back much of that error, or reverse it. In our two tests, that gap lay 0.3 and 0.4 eV above the measured edge of absorption.", "The remaining notes are on the crystal's structure and ground state.", "In a crystal of molecules, the gap in r²SCAN+rVV10 was typically 35 to 45% narrower than by G₀W₀ in our tests."], "caution": "The crystal's structure or ground state is in some doubt; see the notes after the results.", "structure": {"cell": {"a": 7.811}, "sites": [["N", "8c", 0.0532, 0.0532, 0.0532], ["H", "24d", 0.0257, 0.6402, 0.3811], ["Cl", "8c", 0.278, 0.278, 0.278]], "relaxed_in": "r²SCAN+rVV10", "starting_structure": "a measured one from the Crystallography Open Database"}, "values": {"refractive_index_at_long_wavelengths": 1.6, "electronic_permittivity": 2.55, "refractive_index_at_589_nm": 1.61, "abbe_number": 53, "onset_of_direct_absorption_at_1_per_μm_eV": 7.15, "onset_above_band_gap_eV": 0.27, "onset_of_direct_absorption_at_10_per_μm_eV": 7.38, "direct_absorption_at_589_nm_per_μm": 0, "efficiency_of_an_ideal_solar_cell_0.5_μm_thick_by_direct_absorption_percent": 0.0}, "ground_state": {"method": "r²SCAN+rVV10", "program": "dft", "energy_above_hull_meV_per_atom": 116, "magnetic_order": "none"}, "notes_on_the_results": {"notes": ["Every transition is moved up by 0.94 eV, which makes the least direct gap 6.92 eV, as in HSE06. The band gap in HSE06 is 6.88 eV, and without phonons nothing is absorbed between the two.", "The transition across r²SCAN+rVV10's least direct gap, at Γ, is forbidden or nearly so: its Kane energy 2|p|²/m is under 0.01 eV. The first transition at that point whose mean Kane energy is 1 eV or more lies 0.22 eV higher.", "Up to 14 eV, the mean ε₂, smoothed by 0.1 eV, has a peak of 4.3 at 10.6 eV.", "The remaining notes are on the crystal's structure and ground state.", "Learned potentials relaxed some other structures of this formula and put them higher, and DFT didn't calculate them, so one may still be lower."]}, "run_times": {"this_property": ["HSE06 single point with band energies (40 atoms, 3×3×3 k-mesh, bands at 3 k-points): 18 s on 16 vCPUs (AMD EPYC).", "r²SCAN+rVV10 single point with independent-particle optics (40 atoms, 32 k-points, 175 bands, k·p interpolation between the k-points): 56 s on 4 vCPUs (AMD EPYC).", "r²SCAN+rVV10 single point with independent-particle optics (40 atoms, 32 k-points, 1 k-point for the optics, 76 empty bands): 28 s on 4 vCPUs (AMD EPYC).", "Together these used 10 vCPU-minutes."]}}